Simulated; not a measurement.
{"formula": "La(OH)2F", "space_group": "P2_1/m", "property": "orbital make-up of the electronic states", "method": {"name": "r²SCAN, with Löwdin's projections of the states", "program": "our DFT code", "known_error": "In our tests on 61 crystals, our DFT code and VASP agreed within 0.05 eV on a centre and 1 point on a share nine times in ten, but another choice of orbitals often changes a share by 10 to 60% of itself, and typically moves a centre by 0.1 eV, or by 0.3 for an early metal's d and 0.7 for a metal's p."}, "notes": ["Our DFT code projects the states on free atoms' orbitals, made orthogonal by Löwdin's method, and our own script averages over energy, so counts and shares are approximate.", "A shell's centre is the mean energy of the middle 80% of its filled states, over all its element's atoms, and its marks are the means around their 10% and 90% points. Its count includes its share of the bonds, so a formally empty shell has one too.", "What a shell has below the lowest energy that is counted, as in the 2s bands of N, O and F, is left out, so its count can be short.", "Energies are from the valence-band top, and states are counted down to −12 eV. A shell may have gaps between its marks, so its centre is a mean and needn't be a level. Weight in a distant band can pull a mark far out, and the centre too.", "The shares of the highest filled and the lowest empty state are means over any states that are degenerate with them. Those within 0.3 eV can differ, since a flatter band nearby can outweigh that state.", "The d shell of La is wide enough to take in part of the neighbours' states, so its weight in the filled states can be too high.", "The f shell of La is empty in the free atom, so its count is mixed in from other states, and its weight in the filled states depends much on the projection.", "r²SCAN puts the empty f levels of La too low, so their share of the lowest empty states can be too high.", "The remaining notes are on the crystal's structure and ground state.", "The gap in r²SCAN is typically 20 to 30% too narrow, by our tests."], "caution": "Some of these results are doubtful; see the notes after them.", "values": {"filled_shells": {"La 5d": {"electrons_per_atom": 1.0, "centre_eV": -2.56, "lower_mark_eV": -4.9, "upper_mark_eV": -0.9}, "La 4f": {"electrons_per_atom": 0.2, "centre_eV": -1.71, "lower_mark_eV": -4.2, "upper_mark_eV": -0.4}, "O 2p": {"electrons_per_atom": 4.9, "centre_eV": -1.91, "lower_mark_eV": -4.9, "upper_mark_eV": -0.4}, "H 1s": {"electrons_per_atom": 0.3, "centre_eV": -4.75, "lower_mark_eV": -5.2, "upper_mark_eV": -4.0}, "F 2p": {"electrons_per_atom": 5.5, "centre_eV": -2.77, "lower_mark_eV": -3.2, "upper_mark_eV": -1.8}}, "shares_within_0.3_eV_of_the_valence_band_top_percent": {"O 2p": 90, "F 2p": 4, "La 4f": 1, "La 5d": 1, "the rest": 3}, "shares_within_0.3_eV_of_the_conduction_band_bottom_percent": {"H 1s": 29, "O 2p": 9, "La 4f": 9, "La 5d": 2, "F 2p": 1, "the rest": 49}, "shares_of_the_highest_filled_state_percent": {"O 2p": 89, "F 2p": 7, "La 5d": 2, "La 4f": 1, "the rest": 2}, "shares_of_the_lowest_empty_state_percent": {"H 1s": 28, "O 2p": 8, "La 4f": 5, "La 5d": 1, "the rest": 57}}, "structure": {"cell": {"a": 6.369, "b": 3.856, "c": 6.493, "beta": 120.32}, "sites": [["La", "2e", 0.162, 0.25, 0.3277], ["O", "2e", 0.108, 0.25, 0.917], ["O", "2e", 0.8044, 0.25, 0.3914], ["H", "2e", 0.2432, 0.25, 0.8899], ["H", "2e", 0.6415, 0.25, 0.2566], ["F", "2e", 0.5794, 0.25, 0.6806]], "relaxed_in": "r²SCAN", "starting_structure": "a calculated one, made by putting other elements into a structure from the Materials Project or the Crystallography Open Database and relaxing it with the learned potential PET-OMat"}, "ground_state": {"method": "r²SCAN", "program": "our DFT code", "energy_above_hull_meV_per_atom": 0, "magnetic_order": "none"}, "notes_on_the_results": {"notes": ["The rest of the states lies in shells that aren't named, such as most elements' outer s, or in no orbital, as between the atoms. At the conduction-band bottom it is so large that the named shells are a poor description. Most metals' empty p shells aren't projected on, so their neighbours' counts and shares take in part of that weight."]}, "run_times": {"this_property": ["Our DFT code, r²SCAN single point with density of states (12 atoms, 175 k-points, 1,500-point k-mesh for the density of states): 8 s on 16 vCPUs (AMD EPYC)."]}}